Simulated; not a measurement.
{"series": "XPS lines: the O vacancy in a stack of SiO₂ on strained Si₀.₇₅Ge₀.₂₅(110), by its depth at interface 2, strained Si₀.₇₅Ge₀.₂₅(110) under SiO₂", "what_changes": "its depth. The atom with the hole differs too, as each member says", "about": "These values are gathered from the members' own records, and the series may have further members that aren't given here. A pair of members is compared in the methods that have both. The methods disagree on it if two put it in opposite orders, each by more than any stated margin, and it's otherwise too close to tell if one is within that margin. Signs are counted likewise. A percentage is null where the mean size is within the margin. Agreement between methods doesn't show that they're right.", "quantities": [{"quantity": "the change that the defect makes in an atom's O 1s binding energy, in eV, with the defect in charge 0", "methods_and_checks": ["XPS binding energies by ΔSCF in VASP 6.6.1, with plane waves to 420 eV and PAW potentials, in the screened hybrid HSE06, the meta-GGA r²SCAN and the GGA PBEsol, each self-consistent. A binding energy is the total energy with one core electron taken from one atom, less the ground state's, with the atoms held. The valence electrons relax about the hole. The hole is spherical and has no spin, and the other core electrons are frozen, so there are no multiplets, spin–orbit splittings, satellites or widths. The structures were relaxed beforehand in our DFT code's HSE06. The runs have the one k-point (¼, ¼, ¼). The electron leaves the cell, and the hole's periodic images are removed by this study's own solution of Komsa and Pasquarello's model, with the layers' calculated optical permittivities. That leaves a lone hole at its nearest interface, with the thick layer on each side going on for ever, and with any layer of under 8.5 Å between them as it is. No layer has free carriers. The defect has the lowest form that a search found near its site, from starts that were built by rule or proposed by learned potentials. It's named as it was built, and its bonds show what it became. Only a few of the added and near atoms have a hole. Most near ones were picked for a bond to an added atom or for the largest change of their potential in our DFT code, so they aren't typical. Each charge has the spin that a search for lower electronic states found in our DFT code, and keeps it with the hole. Of the charges that stayed at the defect, those given are up to three that HSE06 has lowest as the Fermi level crosses the gap of Si₀.₇₅Ge₀.₂₅, with the one at its top, and the neutral one of a bare O vacancy. None under −4 was tried, and those over +4 only for some impurities and added protons. The defect's own images are removed by that model too, with static permittivities, and its cell is lined up with the clean stack at the far atoms. Each binding energy is calculated as a difference from the same line in a gas, and put on an absolute scale by the measured O 1s at 539.9 eV in H₂O (as given in Huang, J. Chem. Theory Comput., 20, 7990, 2024). A shift uses no measured value. The valence edge of Si₀.₇₅Ge₀.₂₅ is its bulk's, at the layer's middle in the clean stack, in each functional's own bands, and a crystal's includes spin–orbit coupling. Its distance from this cell's last filled level is our DFT code's, with r²SCAN's for PBEsol. A measurement from the Fermi level is higher by that level's height over the edge. Against measurements, this study's HSE06 values (r²SCAN's at metals) were off on average by 0.32 eV (28.4%) in 55 shifts of atoms at interfaces or defects (with the right sign in 50 of the 51 of 0.3 eV or more), 0.33 eV (12.1%) in 16 shifts between layers (with the right sign in 16 of the 16 of 0.3 eV or more) and 0.42 eV (42% of a typical shift of 1 eV) in 38 lines counted from another element's or from a metal's Fermi level. Our marks are 25% with nine right signs in ten for each of the first two groups, and 0.5 eV for the third. By those, the first misses. Without GeO₂'s values, whose miss led us to change Ge's PAW file, the first group was 0.29 eV (26.6%) off, and the first misses. 49 more measured values have no calculated one. A measured peak's assignment to a bonding is itself often inferred, and some were measured on another shell, as Ga's and Ge's 3d. Of the shifts in the first two groups, O's 12 were 0.50 eV (32.1%) off. As a test of the frozen core, HSE06's shifts between gas molecules were set against all-electron ΔSCF in PySCF: O 1s was, on average over 15 shifts, 0.02 eV (1%) off. Each value is one atom's, in one small model, and atoms of one bonding differ by a few tenths of an eV in a glass. The core is frozen but for the hole."], "members": [{"member": "a vacancy of O (built at O201), 5.5 Å into the amorphous SiO₂ from interface 2: O190, 2.5 Å from the defect's centre, with bonds to two Si", "HSE06": -0.12, "r²SCAN": -0.12, "PBEsol": -0.12}, {"member": "a vacancy of O (built at O203), 4.7 Å into the amorphous SiO₂ from interface 2: O178, 2.6 Å from the defect's centre, with bonds to two Si", "HSE06": -0.3, "r²SCAN": -0.3, "PBEsol": -0.28}, {"member": "a vacancy of O (built at O181), 3.4 Å into the amorphous SiO₂ from interface 2: O214, 3.5 Å from the defect's centre, with bonds to two Si", "HSE06": -0.11, "r²SCAN": -0.12, "PBEsol": -0.1}, {"member": "a vacancy of O (built at O221), 0.9 Å into the amorphous SiO₂ from interface 2: O213, 2.5 Å from the defect's centre, with bonds to two Si", "HSE06": -0.25, "r²SCAN": -0.26, "PBEsol": -0.27}, {"member": "a vacancy of O (built at O188), 0.6 Å into the amorphous SiO₂ from interface 2: O212, 2.3 Å from the defect's centre, with bonds to two Si", "HSE06": -0.19, "r²SCAN": -0.19, "PBEsol": -0.2}], "agreement": {"margin": 0.1, "all methods": {"on_each_member's_sign": {"agree": 4, "disagree": 0, "too_close_to_tell": 1}, "on_each_pair's_order": {"agree": 4, "disagree": 0, "too_close_to_tell": 6}}, "r²SCAN against HSE06": {"on_each_member's_sign": {"agree": 5, "disagree": 0}, "on_each_pair's_order": {"agree": 5, "disagree": 0, "too_close_to_tell": 5}, "mean_difference": -0.004, "mean_absolute_difference_as_percent_of_the_mean_size": 2.1, "mean_absolute_difference_in_changes_between_members_as_percent_of_their_mean_size": 5.9}, "PBEsol against HSE06": {"on_each_member's_sign": {"agree": 4, "disagree": 0, "too_close_to_tell": 1}, "on_each_pair's_order": {"agree": 4, "disagree": 0, "too_close_to_tell": 6}, "mean_difference": 0.0, "mean_absolute_difference_as_percent_of_the_mean_size": 6.2, "mean_absolute_difference_in_changes_between_members_as_percent_of_their_mean_size": 19.6}}}, {"quantity": "the change that the defect makes in an atom's Si 2p binding energy, in eV, with the defect in charge 0", "methods_and_checks": ["XPS binding energies by ΔSCF in VASP 6.6.1, with plane waves to 420 eV and PAW potentials, in the screened hybrid HSE06, the meta-GGA r²SCAN and the GGA PBEsol, each self-consistent. A binding energy is the total energy with one core electron taken from one atom, less the ground state's, with the atoms held. The valence electrons relax about the hole. The hole is spherical and has no spin, and the other core electrons are frozen, so there are no multiplets, spin–orbit splittings, satellites or widths. The structures were relaxed beforehand in our DFT code's HSE06. The runs have the one k-point (¼, ¼, ¼). The electron leaves the cell, and the hole's periodic images are removed by this study's own solution of Komsa and Pasquarello's model, with the layers' calculated optical permittivities. That leaves a lone hole at its nearest interface, with the thick layer on each side going on for ever, and with any layer of under 8.5 Å between them as it is. No layer has free carriers. The defect has the lowest form that a search found near its site, from starts that were built by rule or proposed by learned potentials. It's named as it was built, and its bonds show what it became. Only a few of the added and near atoms have a hole. Most near ones were picked for a bond to an added atom or for the largest change of their potential in our DFT code, so they aren't typical. Each charge has the spin that a search for lower electronic states found in our DFT code, and keeps it with the hole. Of the charges that stayed at the defect, those given are up to three that HSE06 has lowest as the Fermi level crosses the gap of Si₀.₇₅Ge₀.₂₅, with the one at its top, and the neutral one of a bare O vacancy. None under −4 was tried, and those over +4 only for some impurities and added protons. The defect's own images are removed by that model too, with static permittivities, and its cell is lined up with the clean stack at the far atoms. Each binding energy is calculated as a difference from the same line in a gas, and put on an absolute scale by the measured Si 2p at 107.3 eV in SiH₄ (as given in Ozaki, arXiv:1607.05544, 2016). A shift uses no measured value. The valence edge of Si₀.₇₅Ge₀.₂₅ is its bulk's, at the layer's middle in the clean stack, in each functional's own bands, and a crystal's includes spin–orbit coupling. Its distance from this cell's last filled level is our DFT code's, with r²SCAN's for PBEsol. A measurement from the Fermi level is higher by that level's height over the edge. Against measurements, this study's HSE06 values (r²SCAN's at metals) were off on average by 0.32 eV (28.4%) in 55 shifts of atoms at interfaces or defects (with the right sign in 50 of the 51 of 0.3 eV or more), 0.33 eV (12.1%) in 16 shifts between layers (with the right sign in 16 of the 16 of 0.3 eV or more) and 0.42 eV (42% of a typical shift of 1 eV) in 38 lines counted from another element's or from a metal's Fermi level. Our marks are 25% with nine right signs in ten for each of the first two groups, and 0.5 eV for the third. By those, the first misses. Without GeO₂'s values, whose miss led us to change Ge's PAW file, the first group was 0.29 eV (26.6%) off, and the first misses. 49 more measured values have no calculated one. A measured peak's assignment to a bonding is itself often inferred, and some were measured on another shell, as Ga's and Ge's 3d. Of the shifts in the first two groups, Si's 36 were 0.20 eV (10.8%) off. As a test of the frozen core, HSE06's shifts between gas molecules were set against all-electron ΔSCF in PySCF: Si 2p was, on average over 5 shifts, 0.26 eV (12%) too large. Each value is one atom's, in one small model, and atoms of one bonding differ by a few tenths of an eV in a glass. The core is frozen but for the hole."], "members": [{"member": "a vacancy of O (built at O201), 5.5 Å into the amorphous SiO₂ from interface 2: Si138, 1.3 Å from the defect's centre, with bonds to three O and one Si", "HSE06": -0.56, "r²SCAN": -0.61, "PBEsol": -0.52}, {"member": "a vacancy of O (built at O201), 5.5 Å into the amorphous SiO₂ from interface 2: Si149, 1.4 Å from the defect's centre, with bonds to three O and one Si", "HSE06": -0.57, "r²SCAN": -0.62, "PBEsol": -0.53}, {"member": "a vacancy of O (built at O203), 4.7 Å into the amorphous SiO₂ from interface 2: Si131, 1.4 Å from the defect's centre, with bonds to three O and one Si", "HSE06": -0.72, "r²SCAN": -0.77, "PBEsol": -0.67}, {"member": "a vacancy of O (built at O203), 4.7 Å into the amorphous SiO₂ from interface 2: Si147, 1.1 Å from the defect's centre, with bonds to three O and one Si", "HSE06": -0.65, "r²SCAN": -0.7, "PBEsol": -0.61}, {"member": "a vacancy of O (built at O181), 3.4 Å into the amorphous SiO₂ from interface 2: Si134, 1.2 Å from the defect's centre, with bonds to three O and one Si", "HSE06": -0.63, "r²SCAN": -0.69, "PBEsol": -0.6}, {"member": "a vacancy of O (built at O181), 3.4 Å into the amorphous SiO₂ from interface 2: Si148, 1.3 Å from the defect's centre, with bonds to three O and one Si", "HSE06": -0.54, "r²SCAN": -0.59, "PBEsol": -0.5}, {"member": "a vacancy of O (built at O221), 0.9 Å into the amorphous SiO₂ from interface 2: Si1, 1.4 Å from the defect's centre, with bonds to four Si", "HSE06": -0.6, "r²SCAN": -0.63, "PBEsol": -0.54}, {"member": "a vacancy of O (built at O221), 0.9 Å into the amorphous SiO₂ from interface 2: Si148, 1.4 Å from the defect's centre, with bonds to three O and one Si", "HSE06": -0.78, "r²SCAN": -0.84, "PBEsol": -0.77}, {"member": "a vacancy of O (built at O188), 0.6 Å into the amorphous SiO₂ from interface 2: Si11, 1.3 Å from the defect's centre, with bonds to four Si", "HSE06": -0.65, "r²SCAN": -0.67, "PBEsol": -0.57}, {"member": "a vacancy of O (built at O188), 0.6 Å into the amorphous SiO₂ from interface 2: Si143, 1.2 Å from the defect's centre, with bonds to three O and one Si", "HSE06": -0.72, "r²SCAN": -0.77, "PBEsol": -0.69}], "agreement": {"margin": 0.1, "all methods": {"on_each_member's_sign": {"agree": 10, "disagree": 0}, "on_each_pair's_order": {"agree": 16, "disagree": 0, "too_close_to_tell": 29}}, "r²SCAN against HSE06": {"on_each_member's_sign": {"agree": 10, "disagree": 0}, "on_each_pair's_order": {"agree": 16, "disagree": 0, "too_close_to_tell": 29}, "mean_difference": -0.047, "mean_absolute_difference_as_percent_of_the_mean_size": 7.3, "mean_absolute_difference_in_changes_between_members_as_percent_of_their_mean_size": null}, "PBEsol against HSE06": {"on_each_member's_sign": {"agree": 10, "disagree": 0}, "on_each_pair's_order": {"agree": 16, "disagree": 0, "too_close_to_tell": 29}, "mean_difference": 0.042, "mean_absolute_difference_as_percent_of_the_mean_size": 6.5, "mean_absolute_difference_in_changes_between_members_as_percent_of_their_mean_size": null}}}]}